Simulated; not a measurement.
{"formula": "LiCrP2Se6", "space_group": "C2", "property": "band gap", "method": {"name": "HSE06, without phonons or spin–orbit coupling", "program": "dft", "known_error": "In our tests on 44 magnetic insulators of 3d metals, HSE06 missed the measured gap, mostly an edge of absorption, by 0.7 eV on average, and was usually too wide."}, "notes": ["The least direct gap is taken within one spin.", "HSE06's band edges were sought on its k-mesh, at points where the ground state's bands lie at or near their edges, and where its own levels pointed to a narrower gap. So a place that symmetry doesn't fix is usually taken from those bands, and is only rough.", "HSE06 can open a false gap in a magnetic chalcogenide, pnictide or intermetallic compound of V, Cr, Fe, Co or Ni that is really a metal, or make a real gap far too wide: in one of our tests three times the measured one.", "Coordinates of k are in the reciprocal axes of the conventional cell.", "The remaining notes are on the crystal's structure and ground state.", "r²SCAN+rVV10 can choose the wrong magnetic order, or give one to a crystal that really has none."], "caution": "The crystal's structure or ground state is in some doubt; see the notes after the results.", "values": {"band_gap_eV": 2.1, "gap_type": "indirect", "valence_top_at": "near k = (0.32, 1, −0.19)", "conduction_bottom_at": "zone-boundary point k = (0, 1, 0.5)", "least_direct_gap_eV": 2.26, "least_direct_gap_at": "near k = (0.33, 1, −0.25)"}, "structure": {"cell": {"a": 6.25, "b": 10.829, "c": 7.012, "beta": 106.65}, "sites": [["Li", "2a", 0, 0, 0], ["Cr", "2a", 0, 0.6658, 0], ["P", "4c", 0.0526, 0.3328, 0.1627], ["Se", "4c", 0.2306, 0.5087, 0.2487], ["Se", "4c", 0.2325, 0.669, 0.7534], ["Se", "4c", 0.2395, 0.8204, 0.2468]], "relaxed_in": "r²SCAN+rVV10", "starting_structure": "a calculated one, made by putting other elements into a structure from the Materials Project or the Crystallography Open Database and relaxing it with the learned potential PET-OMat"}, "ground_state": {"method": "r²SCAN+rVV10", "program": "dft", "energy_above_hull_meV_per_atom": 0, "band_gap_eV": 1.42, "magnetic_order": "ferromagnetic", "kind_of_order_is_decided_in_this_method": false}, "notes_on_the_results": {"notes": ["Both edges belong to the majority spin.", "The remaining notes are on the crystal's structure and ground state.", "The magnetic order is undecided, since the lowest states are too close to rank with confidence.", "The gap depends on the order: in r²SCAN+rVV10 and on the same k-points, another state, with opposed spins and no net moment, has a gap that is 0.20 eV wider."]}, "run_times": {"this_property": ["HSE06 single point with band energies (10 atoms, 36 k-points, bands at 6 k-points, spin-polarised): 29 s on 16 vCPUs (AMD EPYC)."]}}